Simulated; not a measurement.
{"formula": "HgIn2NpBr6", "space_group": "R3", "property": "refractive index and optical absorption", "method": {"name": "r²SCAN+rVV10 by independent particles, moved to HSE06's gap, without excitons, local fields, phonons or spin–orbit coupling", "program": "dft", "known_error": "We have no test on magnets, and in our tests on 54 other crystals with direct gaps over 1.2 eV, it missed the refractive index measured below the gap by 3% on average."}, "notes": ["In a magnet one shift for all transitions is crude, and those within an ion's own shell, which colour many such crystals, are missing. With Np, spin–orbit coupling could lower the edge by anything from almost nothing to about 1.2 eV, and no value from this spectrum is corrected for that. If p, d or f levels of Hg and Np form a band edge, spin–orbit coupling mixes them, which can brighten a weak or forbidden transition, though not one that parity forbids, and can shrink the spread between polarisations. r²SCAN+rVV10 misplaces the f levels of Np, so the transitions from or to them are unreliable.", "Spin–orbit coupling, which is left out, splits a partly filled f shell, and may change the gap and this spectrum markedly.", "The onsets share the error of HSE06's gap. We have no test on such magnets, and in our tests on four magnetic dioxides of actinides HSE06 missed the measured gap by 0.3 eV on average.", "The remaining notes are on the crystal's structure and ground state.", "A partly filled 5f shell has several states in r²SCAN, and a calculation can end in one that is up to 0.1 eV per atom above the lowest, with another gap and another ranking of the magnetic orders.", "The ground state's moments on neptunium are the spins alone, without the orbital moments that spin–orbit coupling brings. The real moments on neptunium, and their order, may be quite different, or they may vanish.", "r²SCAN puts the filled 5f levels of neptunium too high and the empty ones too low, so the real gap may be much wider than r²SCAN's, as it was by 1.5 to 2 eV in our tests of three dioxides.", "r²SCAN+rVV10 can choose the wrong magnetic order, or give one to a crystal that really has none."], "caution": "Some of these results are doubtful; see the notes after them.", "structure": {"cell": {"a": 7.624, "c": 23.154}, "sites": [["Hg", "3a", 0, 0, 0], ["In", "3a", 0, 0, 0.1437], ["In", "3a", 0, 0, 0.6779], ["Np", "3a", 0, 0, 0.5053], ["Br", "9b", 0.0756, 0.3262, 0.4367], ["Br", "9b", 0.0809, 0.7412, 0.2412]], "relaxed_in": "r²SCAN+rVV10", "starting_structure": "a calculated one from the Alexandria database"}, "values": {"refractive_index_at_long_wavelengths": 2.14, "electronic_permittivity": 4.6, "refractive_index_at_589_nm": 2.06, "refractive_index_at_589_nm_by_polarisation": {"across c": 2.07, "along c": 2.04}, "birefringence_at_long_wavelengths": 0.142, "birefringence_at_589_nm": 0.053, "abbe_number": null, "onset_of_direct_absorption_at_1_per_μm_eV": 1.56, "onset_above_band_gap_eV": 0.06, "onset_of_direct_absorption_at_10_per_μm_eV": 1.93, "direct_absorption_at_589_nm_per_μm": 0.62, "efficiency_of_an_ideal_solar_cell_0.5_μm_thick_by_direct_absorption_percent": 26.8}, "ground_state": {"method": "r²SCAN+rVV10", "program": "dft", "energy_above_hull_meV_per_atom": 161, "magnetic_order": "antiferromagnetic", "kind_of_order_is_decided_in_this_method": false}, "notes_on_the_results": {"notes": ["Every transition is moved up by 0.72 eV, which makes the least direct gap 1.54 eV, as in HSE06. The band gap in HSE06 is 1.50 eV, and without phonons nothing is absorbed between the two.", "The transition across r²SCAN+rVV10's least direct gap is weak: its Kane energy 2|p|²/m is 0.12 eV, as a mean over polarisations (0.01 across c and 0.33 along c). That is summed over the 3 transitions within about 0.03 eV of the lowest. The first transition at that point whose mean Kane energy is 1 eV or more lies 2.21 eV higher.", "Some polarisation reaches 1 per μm at 1.54 eV, and at 1.66 eV all of them do, a spread of 0.11 eV. By axis, it is first reached at 1.65 eV across c and 1.54 eV along c.", "Up to 9 eV, the mean ε₂, smoothed by 0.1 eV, has 6 peaks, of which the lowest in energy and the most prominent are 1.6 at 1.9 eV, 1.4 at 3.4 eV, 5.6 at 5.1 eV and 6.3 at 6.4 eV.", "Light of 589 nm lies above the direct gap, so the index there is the real part of a complex one, which we haven't tested and which can change fast with the wavelength. The mean index doesn't rise from 656 nm to 486, where it is 2.45 and 2.17, so it has no Abbe number.", "Sunlight (AM1.5G) offers 29.1 mA/cm² above the band gap of 1.50 eV, of which a film 500 nm thick on a mirror, with no reflection at its front, absorbs 24.4. With only the radiative loss of a perfect absorber with that gap, a film's efficiency would be 26.8%.", "The order of its spins splits polarisations that the given structure makes alike, so the spread of the onsets is unsure, and the birefringence may owe something to that order.", "The remaining notes are on the crystal's structure and ground state.", "The magnetic order is undecided, since the lowest states are too close to rank with confidence. The spins lie 7.6 Å or more apart and hardly couple, so they would be paramagnetic at all but the lowest temperatures.", "The gap depends on the order: in r²SCAN+rVV10 and on the same k-points, another state, with a net moment of 3.0 μB per formula unit, has a gap that is 0.06 eV narrower."]}, "run_times": {"this_property": ["HSE06 single point with band energies, 2 runs (20 atoms, 12 k-points, bands at 6 k-points, spin-polarised): 17 to 21 min each on 32 vCPUs (Intel Xeon).", "PBEsol+U single point, 2 runs (20 atoms, 4 k-points, spin-polarised): 28 s to 7.5 min each on 4 vCPUs (Intel Xeon).", "PBEsol+U search for the lowest filling of the orbitals (20 atoms, 4 k-points, spin-polarised, light settings): 7.3 min on 4 vCPUs (Intel Xeon).", "r²SCAN+rVV10 single point with independent-particle optics, 2 runs (20 atoms, 64 k-points, spin-polarised): 16 min (1 k-point for the optics, 59 empty bands) and 3.6 h (154 empty bands, k·p interpolation between the k-points) on 16 vCPUs (Intel Xeon).", "Together these used 84 vCPU-hours."]}}